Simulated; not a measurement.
{"formula": "La5CoAu2", "space_group": "Pbam", "property": "optical response and colour of a metal", "method": {"name": "r²SCAN", "program": "dft", "known_error": "In our tests on 21 metals, its reflectance near 633 nm missed the measured one by 4 percentage points in the median, but by 19 to 28 in copper, TiN and AuAl₂, and in an earlier test by 38 in VN."}, "notes": ["The spectrum is that of independent particles, without local fields or spin–orbit coupling. The free electrons' damping isn't calculated, but taken as 0.1 eV. The transitions between bands are smeared by 0.1 eV, and their lifetimes, which would smooth peaks and dips, are left out.", "A reflectance is a flat surface's at normal incidence, and the colour is that of its mirror reflection in daylight. They and ε are means over polarisations. The film is free-standing and has that mean ε, and the sunlight is AM1.5G. The sphere is far smaller than the wavelength, and a value for a range is a mean over photon energy.", "r²SCAN puts the filled d bands of Au too high, so any transitions from them begin too low, in a true metal by some tenths of an eV. r²SCAN misplaces the f levels of La, so the transitions from or to them are unreliable.", "The lowest plasmon is taken as the first energy at which ε₁ rises through zero with an ε₂ under 2, or under 5 if that zero is sharp. The strongest peak of energy loss can lie far higher. Over 8 eV ε₁ often grazes zero, so the plasmon can be many eV wide, and another zero could have counted. Its energy hasn't been tested against measurement.", "The remaining notes are on the crystal's structure and ground state.", "r²SCAN puts the magnetic metals Cr, Fe and Co too low in energy beside many of their compounds, so one that has been made can seem unstable, most of all where that element is among its competing phases."], "structure": {"cell": {"a": 9.006, "b": 12.851, "c": 4.025}, "sites": [["La", "2a", 0, 0, 0], ["La", "4g", 0.1539, 0.2933, 0], ["La", "4h", 0.1642, 0.5673, 0.5], ["Co", "2c", 0, 0.5, 0], ["Au", "4h", 0.0684, 0.824, 0.5]], "relaxed_in": "r²SCAN", "starting_structure": "a calculated one from the Alexandria database"}, "values": {"unscreened_plasma_energy_of_free_electrons_eV": 2.25, "least_unscreened_plasma_energy_over_polarisations_eV": 1.81, "polarisation_of_plasmon_and_onset": "along c", "lowest_plasmon_eV": 11.17, "interband_onset_eV": null, "reflectance_percent": {"450 nm": 56, "550 nm": 60, "633 nm": 61, "650 nm": 61}, "permittivity_at_633_nm": {"ε1": -6.5, "ε2": 20}, "interband_ε2": {"0.5 eV": 88, "0.75 eV": 50, "1 eV": 35, "1.25 eV": 30, "1.5 eV": 27, "2 eV": 20, "3 eV": 9.7, "5 eV": 6.5}, "plasmonic_quality_−ε1/ε2_at_633_nm": 0.32, "colour_CIELAB": {"L*": 82, "a*": 0, "b*": 4, "C*": 4}, "sunlight_absorbed_by_an_opaque_piece_percent": 38, "daylight_through_a_10_nm_film_percent": 25, "width_of_hyperbolic_range_eV": 0.0, "absorption_of_a_small_sphere_in_water_um2_per_um3": {"400 to 700 nm": 20, "700 to 1350 nm": 5.0}, "mean_interband_ε2_from_800_to_2500_nm": 42}, "ground_state": {"method": "r²SCAN", "program": "dft", "energy_above_hull_meV_per_atom": 9, "magnetic_order": "none"}, "notes_on_the_results": {"notes": ["The free electrons' plasma energy is 2.25 eV (1.8 along a, 2.0 along b and 2.8 along c). The plasmon is given for light polarised along c, where the crystal conducts best. That polarisation's ε₁ first rises through zero at 4.14 eV, but with an ε₂ of 5.8 that is too damped to count as a plasmon. The lowest zero that is sharp, or has little loss, is the plasmon at 11.17 eV.", "For light polarised along c, the ε₂ of the transitions between bands is already over 1 at 0.3 eV, the lowest energy that is looked at, so no onset is given. A clear window, in which it stays under 1 just above the plasmon, is looked for only where the plasmon lies under 5 eV.", "At 633 nm, depending on the polarisation, it reflects 59% along a, 60% along b and 64% along c, a contrast of 5 points.", "The absorption of a small sphere of it in water has no strong, clear peak between 0.5 and 5 eV, but rises to 70 μm² per μm³ by 5 eV. The sphere's plasmon needs ε₁ near −3.5 and a small ε₂.", "From 4.15 eV to 4.31 eV, ε₁ is negative for one polarisation and positive for another. But to count as hyperbolic it has to be larger in size than ε₂ in both, and no such range is 0.05 eV wide. Within that stretch it comes nearest at 4.24 eV, where ε is −2.2 + 5.6i along a, −1.4 + 6.8i along b and 0.35 + 6.8i along c."]}, "run_times": {"this_property": ["r²SCAN single point with independent-particle optics (16 atoms, 144 k-points, 72-point k-mesh for the optics, 368 bands, k·p interpolation between the k-points): 92 s on 16 vCPUs (AMD EPYC)."]}}